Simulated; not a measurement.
{"formula": "Tb(SeO3)Cl", "space_group": "Pnma", "property": "electronic permittivity and Born charges", "method": {"name": "HSE06 perturbation theory, with the ions held, on the structure from r²SCAN", "program": "our DFT code", "known_error": "In our tests of HSE06 on 19 crystals without moments, the electronic permittivity was typically 2% from the measured one, and at worst 35% too low, but no tested crystal had 4f in the core."}, "notes": ["The indices and the reflectance, at normal incidence, hold well below the gap and above the vibrations, and the polarisability is by Clausius and Mossotti's relation. A single permittivity is a mean over directions, and the single index and the reflectance follow from the mean electronic permittivity. The principal indices are listed lowest first, and the birefringence is their spread.", "Tensors have x along a and y in the plane of a and b, and a Born tensor is that of the atom at its site's listed position, with a row for each direction of the field. An element's sites are numbered in the structure's order.", "The structure's stability wasn't tested in HSE06.", "The remaining notes are on the crystal's structure and ground state.", "Tb is calculated as trivalent, with its 4f electrons held in the core, so their moment and levels are left out. Its PAW file is pslibrary's, regenerated with an added f projector that was set by agreement with VASP.", "Tb's filled 4f level can really lie above the anions' bands, and narrow the gap greatly.", "The gap in r²SCAN is usually too narrow, unless a real 4f level lies inside it."], "values": {"electronic_permittivity": 3.05, "refractive_index": 1.75, "principal_refractive_indices": [1.702, 1.74, 1.794], "birefringence": 0.092, "reflectance_below_the_gap": 0.074, "electronic_polarisability_Å3_per_formula_unit": 10.9, "electronic_permittivity_tensor": [[2.9, 0, 0], [0, 3.03, 0], [0, 0, 3.22]], "born_charges_e": [{"site": "Tb", "mean": 4.11, "tensor": [[3.81, 0, -0.23], [0, 4.14, 0], [-0.02, 0, 4.37]]}, {"site": "Se", "mean": 2.87, "tensor": [[2.26, 0, -0.73], [0, 2.97, 0], [-0.54, 0, 3.39]]}, {"site": "Cl", "mean": -1.27, "tensor": [[-1.47, 0, -0.57], [0, -0.78, 0], [-0.6, 0, -1.58]]}, {"site": "O1", "mean": -1.85, "tensor": [[-1.13, 0, 0.97], [0, -0.81, 0], [0.13, 0, -3.62]]}, {"site": "O2", "mean": -1.93, "tensor": [[-1.74, -0.24, -0.38], [-0.77, -2.76, -0.32], [-0.81, -0.51, -1.28]]}]}, "structure": {"cell": {"a": 7.308, "b": 6.977, "c": 8.832}, "sites": [["Tb", "4c", 0.1046, 0.25, 0.0385], ["Se", "4c", 0.2117, 0.25, 0.6319], ["Cl", "4c", 0.4376, 0.25, 0.1841], ["O", "4c", 0.2507, 0.25, 0.8185], ["O", "8d", 0.1413, 0.5736, 0.069]], "relaxed_in": "r²SCAN", "starting_structure": "a calculated one from the Materials Project"}, "ground_state": {"method": "r²SCAN", "program": "our DFT code", "energy_above_hull_meV_per_atom": 0, "magnetic_order_without_4f_moments": "none"}, "run_times": {"this_property": ["Our DFT code, HSE06 single point (24 atoms, 8 k-points): 95 s on 16 vCPUs (AMD EPYC).", "Our DFT code, HSE06 DFPT permittivity and Born charges with their ground state (24 atoms, 8 k-points): 9.2 min on 16 vCPUs (AMD EPYC).", "Together these used 2.9 vCPU-hours."]}}